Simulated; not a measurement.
{"formula": "GeSi3", "space_group": "P-4m2", "property": "surface energy and band edges", "of": {"face": "(0 0 1)", "terminations": ["Si, with Si at 1.35 Å and Si at 2.69 Å beneath it as cut", "Ge, with Si at 1.40 Å beneath it as cut"]}, "method": {"name": "r²SCAN on a slab, with HSE06 for the band edges that are marked so", "program": "dft", "known_error": "In our tests on ten faces, ionisation energies were on average 0.4 eV off in HSE06 and 0.8 in r²SCAN, and up to 1.1 and 1.7 too low (MgO), and seven faces' affinities 0.3 and 0.4 eV off on average, and up to 0.9 and 1.2; the surface energy is untested."}, "notes": ["The band edges are the crystal's own, and leave out the face's states in the gap, which either side may hold.", "The cut breaks 13.3 Ge–Si (2.39 Å) bonds per nm², for the two new faces together.", "The slab's two sides differ, so its energy and stress are their means, and any pair of numbers is in the order of the terminations.", "The slab is bare and stoichiometric. A learned potential (PET-OMat) chose its cut and starting positions, from which r²SCAN relaxed it, with its middle held. A reconstruction may have been missed."], "caution": "Some of these results are doubtful; see the notes after them.", "values": {"mean_surface_energy_J_per_m2": 1.35, "ionisation_energy_eV": [4.99, 4.93], "electron_affinity_eV": [4.43, 4.37], "ionisation_energy_hse06_eV": [5.2, 5.09], "electron_affinity_hse06_eV": [4.28, 4.18], "empty_surface_states_below_conduction_bottom_eV": 0.49, "mean_tensile_surface_stress_averaged_over_directions_N_per_m": 0.6, "outer_atoms_move_out_from_slab_middle_A": [{"Si": {"least": -0.6, "greatest": 0.04}}, {"Ge": {"least": -0.54, "greatest": 0.17}}]}, "structure": {"cell": {"a": 3.885, "c": 5.493}, "sites": [["Ge", "1a", 0, 0, 0], ["Si", "1c", 0.5, 0.5, 0.5], ["Si", "2g", 0, 0.5, 0.2549]], "relaxed_in": "r²SCAN", "starting_structure": "an ordered model of a disordered alloy, made by putting other elements into a structure from the Materials Project or the Crystallography Open Database and relaxing it with the learned potential PET-OMat", "slab": {"atoms": 32, "thickness_A": 22.0, "surface_cell": {"a": 3.88, "b": 7.77, "gamma": 90.0}}}, "ground_state": {"method": "r²SCAN", "program": "dft", "energy_above_hull_meV_per_atom": 8, "magnetic_order": "none"}, "notes_on_the_results": {"notes": ["Relaxing forms new Si–Si bonds of 2.28 Å, and doubles the face's cell.", "It moves Si atoms by up to 1.3 Å, so the values are of a face that has rearranged, and may no longer end as it was cut.", "The slab has a gap of at most 0.2 eV, because its faces have states of their own or charge passes between them. Moments or a larger reconstruction could widen the gap and lower the energy.", "HSE06 was run on a mesh that is coarse for a slab with no gap, so its band edges are less sure.", "The remaining notes are on the crystal's structure and ground state.", "At its size, the gap in r²SCAN is typically 20 to 40% too narrow, by our tests, and can be under half the real one."]}, "run_times": {"this_property": ["The learned potential PET-OMat, first guess at the structure, which DFT may not use (4 atoms): 13 s on 4 vCPUs (AMD EPYC).", "The learned potential PET-OMat, screening and relaxations of candidate slabs, 3 runs (at most 128 atoms): from 33 s (1 face) to 3.6 min (12 faces) on 16 vCPUs (AMD EPYC), summing to 4.9 min.", "r²SCAN single point, 20 runs: from 11 s (8 atoms, 1,176 k-points) to 1.7 min (56 atoms, 70 k-points, cell with vacuum) on 16 vCPUs (AMD EPYC), summing to 11 min.", "r²SCAN single point, 12 runs: from 8 s (4 atoms, 432 k-points) to 45 s (8 atoms, 1,470 k-points) on 4 vCPUs (AMD EPYC), summing to 4.3 min.", "r²SCAN relaxation in a fixed cell, 13 runs (cell with vacuum): from 9 s (16 atoms, 30 k-points, 5 steps) to 84 s (48 atoms, 40 k-points, 8 steps) on 16 vCPUs (AMD EPYC), summing to 8.0 min.", "r²SCAN single point with band energies, 2 runs (cell with vacuum): 39 s (32 atoms, 32 k-points, bands at 26 k-points) and 60 s (56 atoms, 24 k-points, bands at 21 k-points) on 16 vCPUs (AMD EPYC).", "r²SCAN single point with band energies, 2 runs (4 atoms, bands at 1 k-point): 5 s (245 k-points) and 5 s (216 k-points) on 4 vCPUs (AMD EPYC).", "HSE06 single point with band energies (4 atoms, 245 k-points, bands at 4 k-points): 13 s on 16 vCPUs (AMD EPYC).", "HSE06 single point, 5 runs (cell with vacuum): from 2.5 min (16 atoms, 24 k-points) to 15 min (40 atoms, 10 k-points) on 16 vCPUs (AMD EPYC), summing to 30 min.", "Together these used 15 vCPU-hours.", "These runs were for 5 cuts of its faces together."]}}